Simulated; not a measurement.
{"formula": "La6Ru3Te", "space_group": "P2_1/m", "property": "Bader charges", "method": {"name": "r²SCAN, with Bader's analysis of the density", "program": "our DFT code", "known_error": "In our tests on over 100 crystals, our DFT code's and VASP's mean charges of an element differed by 0.01 e in the median, and by about 0.3 e at most, in perchlorates, where our DFT code's match a calculation with all the electrons."}, "notes": ["Sites are numbered by element in the order of the structure's list, and are given only where an element's atoms differ by 0.05 e or more.", "A Bader charge is not an oxidation state: in a salt it's usually smaller, and in an alloy it also counts how the atoms share the space.", "Our own script averages the atoms' charges, and gives any maximum of the density on a bond between two like atoms of a non-metal or metalloid to those atoms.", "Electrons between the atoms, as in an electride, count as an atom's unless the density has a maximum there.", "The values leave out spin–orbit coupling."], "structure": {"cell": {"a": 12.194, "b": 4.318, "c": 12.003, "beta": 108.47}, "sites": [["La", "2e", 0.0422, 0.25, 0.4046], ["La", "2e", 0.1049, 0.25, 0.9492], ["La", "2e", 0.3539, 0.25, 0.5639], ["La", "2e", 0.5666, 0.25, 0.9107], ["La", "2e", 0.7502, 0.25, 0.2257], ["La", "2e", 0.8031, 0.25, 0.7361], ["Ru", "2e", 0.0152, 0.25, 0.1705], ["Ru", "2e", 0.3474, 0.25, 0.8881], ["Ru", "2e", 0.8126, 0.25, 0.4943], ["Te", "2e", 0.424, 0.25, 0.3126]], "relaxed_in": "r²SCAN", "starting_structure": "a calculated one from the Alexandria database"}, "values": {"mean_charges_e": {"La": 1.15, "Ru": -1.84, "Te": -1.36}, "charges_of_unlike_sites_e": {"La1": 0.96, "La2": 1.08, "La3": 1.37, "La4": 1.2, "La5": 1.03, "La6": 1.23}, "mean_basin_volumes_Å3": {"La": 26.4, "Ru": 32.4, "Te": 44.4}}, "ground_state": {"method": "r²SCAN", "program": "our DFT code", "energy_above_hull_meV_per_atom": 31, "magnetic_order": "none"}, "run_times": {"this_property": ["Our DFT code, r²SCAN single point with Bader charges (20 atoms, 144 k-points): 36 s on 16 vCPUs (AMD EPYC)."]}}